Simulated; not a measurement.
{"formula": "Au8Sn", "space_group": "Immm", "property": "relaxed structure and formation energy", "method": {"name": "r²SCAN", "program": "dft", "known_error": "On alloys and other crystals with few anions or none in our tests, it missed measured formation enthalpies by 0.05 eV per atom and volumes by 1.5% on average. Its competing phases and elements may have used any of our builds. Put on one zero, their energies agreed within 0.13 meV per atom in nine of ten, but about one magnetic run in fifty ended in another state."}, "notes": ["The values with spin–orbit coupling rest on a further run, with no atom moved. All the others leave it out.", "The hull is built from a list of measured and predicted phases of these elements, in the same method. Most of those were relaxed by a learned potential and then loosely by DFT, which in a few left the potential's cell as it was.", "In our tests the cohesive energies of 22 transition metals missed by 0.4 eV per atom on average, and a compound carries its elements' errors in proportion.", "The states at the Fermi level are averaged over about 0.1 eV.", "A label such as Au1 counts that element's sites, in the structure's order.", "The formation energy is relative to fcc Au and grey Sn.", "r²SCAN puts grey tin, the reference for Sn, about 0.1 eV per atom too far below white tin, the metal (against the real difference in Mehl et al., arXiv:2010.07168). So a metal's formation energy can be about 0.1 eV too high for each Sn atom, as our fit to measured intermetallics also finds, with a wide scatter. That changes its energy above the hull only where elemental Sn is a competing phase."], "structure": {"cell": {"a": 4.193, "b": 8.789, "c": 8.847}, "sites": [["Au", "4g", 0, 0.3347, 0], ["Au", "4i", 0, 0, 0.335], ["Au", "8l", 0, 0.3318, 0.3319], ["Sn", "2a", 0, 0, 0]], "relaxed_in": "r²SCAN", "before_relaxation": {"source": "a calculated one from the Alexandria database", "space_group": "Immm", "cell": {"a": 3.947, "b": 8.772, "c": 9.784}, "sites": [["Au", "4g", 0, 0.3317, 0], ["Au", "4i", 0, 0, 0.3398], ["Au", "8l", 0, 0.334, 0.3286], ["Sn", "2a", 0, 0, 0]]}}, "values": {"formation_energy_eV_per_atom": 0.012, "energy_above_hull_meV_per_atom": 41, "cohesive_energy_eV_per_atom": 3.39, "band_gap_eV": 0.0, "states_at_fermi_level_per_eV_per_atom": 0.32, "unenhanced_sommerfeld_coefficient_mJ_per_K2_per_mol_of_atoms": 0.76, "density_g_per_cm3": 17.26, "volume_Å3_per_atom": 18.11, "magnetic_order": "none", "formation_energy_with_spin_orbit_eV_per_atom": 0.017, "band_gap_with_spin_orbit_eV": 0.0, "states_at_fermi_level_with_spin_orbit_per_eV_per_atom": 0.33, "dimensions_of_bonding": 3, "is_polar": false, "nearest_neighbours_Å": {"Au–Au": 2.9, "Au–Sn": 2.94}, "neighbours": {"Au1": "11 Au (1 at 2.90, 6 at 2.94 and 4 at 2.96 Å) and 1 Sn at 2.94 Å [cuboctahedron]", "Au2": "11 Au (3 at 2.92, 4 at 2.94 and 4 at 2.96 Å) and 1 Sn at 2.96 Å [cuboctahedron]", "Au3": "10 Au at 2.92 to 2.97 Å and 2 Sn at 2.97 Å [cuboctahedron]", "Sn": "12 Au (2 at 2.94, 2 at 2.96 and 8 at 2.97 Å) [cuboctahedron]"}, "lowest_mixture_of_other_formulas": [{"formula": "Au", "share_of_atoms": 0.778}, {"formula": "AuSn", "space_group": "P6_3/mmc", "share_of_atoms": 0.222, "formation_energy_eV_per_atom": -0.13, "structure_is_from": "the Materials Project"}], "energy_above_that_mixture_meV_per_atom": 41}, "notes_on_the_results": {"notes": ["DFT reaches this structure both by itself and after a learned potential has taken the relaxation's first steps. No distortion of lower symmetry was looked for, except any that an order of spins or orbitals brings, so the crystal may be unstable against one.", "The crystal's structure is within 0.1 Å of space group I4/mmm.", "No other structure of this formula was found to lie lower.", "No lower state came from starting with parallel spins."]}, "run_times": {"relaxation_and_ground_state": ["The learned potential PET-MAD, first guess at the structure, which DFT may not use (9 atoms): 10 s on 4 vCPUs (AMD EPYC).", "r²SCAN single point, 5 runs (9 atoms): from 6 s (72 k-points, spin-polarised) to 17 s (192 k-points, spin-polarised, light settings) on 4 vCPUs (AMD EPYC), summing to 51 s.", "r²SCAN relaxation, 5 runs (9 atoms): from 10 s (288 k-points, 5 steps) to 13 s (288 k-points, 6 steps) on 16 vCPUs (AMD EPYC), summing to 57 s.", "r²SCAN relaxation, 2 runs (9 atoms): 11 s (81 k-points, 7 steps) and 11 s (135 k-points, 6 steps) on 4 vCPUs (AMD EPYC).", "r²SCAN single point with band energies (9 atoms, 320 k-points, bands at 224 k-points): 13 s on 16 vCPUs (AMD EPYC).", "r²SCAN single point with density of states (9 atoms, 144 k-points, 1,152-point k-mesh for the density of states): 6 s on 16 vCPUs (AMD EPYC).", "r²SCAN+SOC single point with density of states (9 atoms, 144 k-points, 1,152-point k-mesh for the density of states): 31 s on 16 vCPUs (AMD EPYC).", "Together these used 34 vCPU-minutes."]}}